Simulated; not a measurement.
{"formula": "NiSnF4", "space_group": "P-1", "property": "refractive index and optical absorption", "method": {"name": "r²SCAN+U by independent particles, moved to HSE06's gap, without excitons, local fields, phonons or spin–orbit coupling", "program": "dft", "known_error": "We have no test on magnets, and in our tests on 54 other crystals with direct gaps over 1.2 eV, it missed the refractive index measured below the gap by 3% on average."}, "notes": ["In a magnet one shift for all transitions is crude, and those within an ion's own shell, which colour many such crystals, are missing.", "The onsets share the error of HSE06's gap. In our tests on 44 magnetic insulators of 3d metals, HSE06 missed the measured gap, mostly an edge of absorption, by 0.7 eV on average, and was usually too wide.", "The remaining notes are on the crystal's structure and ground state.", "In our tests on five chlorides and bromides, the gap in r²SCAN with a U was up to 1.5 eV too narrow. We have tested no fluoride, whose gap may be several eV too narrow.", "r²SCAN+U can choose the wrong magnetic order, or give one to a crystal that really has none."], "structure": {"cell": {"a": 4.989, "b": 5.419, "c": 6.609, "alpha": 73.2, "beta": 70.74, "gamma": 89.8}, "sites": [["Ni", "1a", 0, 0, 0], ["Ni", "1e", 0.5, 0.5, 0], ["Sn", "2i", 0.2326, 0.7323, 0.57], ["F", "2i", 0.0181, 0.9698, 0.3072], ["F", "2i", 0.1855, 0.4514, 0.3014], ["F", "2i", 0.2354, 0.3476, 0.8818], ["F", "2i", 0.3484, 0.8292, 0.8785]], "relaxed_in": "r²SCAN+U (U = 2.4 eV on Ni)", "starting_structure": "a calculated one from the Alexandria database"}, "values": {"refractive_index_at_long_wavelengths": 1.79, "electronic_permittivity": 3.19, "refractive_index_at_589_nm": 1.83, "refractive_index_at_589_nm_by_polarisation": {"at 39° from c": 1.78, "at 20° from a": 1.81, "at 9° from b": 1.89}, "birefringence_at_long_wavelengths": 0.089, "birefringence_at_589_nm": 0.112, "abbe_number": 25, "onset_of_direct_absorption_at_1_per_μm_eV": 4.48, "onset_above_band_gap_eV": 0.19, "onset_of_direct_absorption_at_10_per_μm_eV": 4.78, "direct_absorption_at_589_nm_per_μm": 0, "efficiency_of_an_ideal_solar_cell_0.5_μm_thick_by_direct_absorption_percent": 0.0}, "ground_state": {"method": "r²SCAN+U", "program": "dft", "energy_above_hull_meV_per_atom": 20, "magnetic_order": "antiferromagnetic"}, "notes_on_the_results": {"notes": ["Every transition is moved up by 0.79 eV, which makes the least direct gap 4.35 eV, as in HSE06. The band gap in HSE06 is 4.29 eV, and without phonons nothing is absorbed between the two.", "The transition across r²SCAN+U's least direct gap is forbidden or nearly so: its Kane energy 2|p|²/m is under 0.01 eV. The first transition at that point whose mean Kane energy is 1 eV or more lies 0.58 eV higher.", "Some polarisation reaches 1 per μm at 4.45 eV, and at 4.87 eV all of them do, a spread of 0.42 eV. The first polarisation lies nearly perpendicular to the ac plane and the last nearly perpendicular to the ab plane, 85° apart.", "Up to 11 eV, the mean ε₂, smoothed, has peaks of 3.0 at 5.7 eV and 4.0 at 7.6 eV."]}, "run_times": {"this_property": ["HSE06 single point with band energies (24 atoms, 18 k-points, bands at 7 k-points, spin-polarised): 71 s on 16 vCPUs (AMD EPYC).", "r²SCAN+U single point with independent-particle optics, 2 runs (24 atoms, 144 k-points, spin-polarised): 74 s (1 k-point for the optics, 61 empty bands) and 35 min (90 empty bands) on 16 vCPUs (AMD EPYC).", "Together these used 10 vCPU-hours."]}}